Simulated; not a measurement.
{"formula": "BiZnO3", "space_group": "R3", "property": "point defect", "of": {"defect": "interstitial H"}, "method": {"name": "HSE06 supercell at one k-point, with the atoms held where r²SCAN left them after a search in PBEsol, and corrected for its size", "program": "VASP 6.6.1, with our DFT code for the band gap and the permittivities, and pydefect 0.10.1 for the correction"}, "notes": ["Charges from +1 to −1 were calculated, in a supercell of 60 atoms whose images lie 9.7 Å apart. There, at one mean-value k-point, away from Γ, VASP relaxed 14 defect structures with PBEsol, and then, with r²SCAN, the best at each charge that the defect held. A relaxation stops, often at its first step in the second functional, once it is predicted to gain under 4 meV more in the first or 8 meV in the second, and that gain is counted. One that runs out of steps may have up to 50 meV left. The size correction (after Kumagai and Oba) uses a static permittivity of 24 to 29 by axis.", "VASP then ran HSE06 on three of the defect's structures and on the perfect cell, with the atoms held. Those are the states that were stable in r²SCAN or might become so, and the hybrid hasn't tested any other charge. The valence-band top is the perfect cell's highest level, moved by r²SCAN's step from its k-point to the true top, and the gap of 1.5 eV is HSE06's by our DFT code. These values leave out spin–orbit coupling, which hardly changes the ground state's gap.", "Only its likeliest places were calculated, so a lower one may have been missed. Only the nearest neighbours are listed, so longer bonds may be left out.", "The remaining notes are on the crystal's structure and ground state.", "The gap of an oxide of Zn, Cd, In or tetravalent Sn in r²SCAN is often half the real one."], "caution": "Some of these results are doubtful; see the notes after them.", "values": {"host_band_gap_eV": 1.47, "stable_charges": null, "transition_levels": [{"charges": "+1/-1", "above_valence_band_eV": null, "below_conduction_band_eV": null}]}, "structure": {"cell": {"a": 5.568, "c": 14.167}, "sites": [["Bi", "3a", 0, 0, 0], ["Bi", "3a", 0, 0, 0.2759], ["Zn", "3a", 0, 0, 0.4895], ["Zn", "3a", 0, 0, 0.771], ["O", "9b", 0.0138, 0.3126, 0.8756], ["O", "9b", 0.0292, 0.6181, 0.0458]], "relaxed_in": "r²SCAN", "starting_structure": "a calculated one from the Alexandria database"}, "ground_state": {"method": "r²SCAN", "program": "our DFT code", "energy_above_hull_meV_per_atom": 116, "magnetic_order": "none"}, "notes_on_the_results": {"notes": ["As the Fermi level rises through the gap, the defect's charge seems to go from +1 to −1. (+1/−1) isn't settled: at a charge of 0, not every starting structure settled in the search for a distortion that traps its electron. Whatever that state's energy, the charges +1 and −1 cross 0.95 eV above the valence-band top and 0.52 eV below the conduction-band bottom, so the donor level is at least that deep. The charge of −1 may not be stable at all, since the state at a charge of 0 may lie lower.", "Counting from the valence-band top, the study from r²SCAN's energies, in the same gap, has (+1/−1) unsettled at 0.98 eV.", "At a charge of +1, it has 1 O at 0.98 Å. At a charge of −1, it has 1 O at 0.98 Å.", "Not every starting structure settled in the search for a distortion that traps an electron at a charge of +1, so a lower state at a charge of 0 may have been missed. In r²SCAN the lowest state at a charge of −1 came from the proton's own structure, and lies 0.26 eV below the best from the other starting structures. From +1 to that state the H stays bonded to O, and one Bi–O bond lengthens from 2.12 to 2.39 Å.", "The remaining notes are on the crystal's structure and ground state.", "Another structure of this formula, one from the Materials Project in space group P2_1/c, lies 21 meV per atom below the crystal."], "on_the_method": {"known_error": "This sort of defect wasn't checked systematically, but donors' levels deeper than 0.1 eV were 0.3 eV from measured ones on average, and anion vacancies' 0.5 eV."}}, "run_times": {"this_property": ["Our DFT code, r²SCAN single point (10 atoms, 4×4×4 k-mesh): 6 s on 4 vCPUs (Intel Xeon 6975P-C).", "Our DFT code, HSE06 single point with band energies (10 atoms, 5×5×5 k-mesh, bands at 2 k-points): 54 s on 16 vCPUs (AMD EPYC).", "Our DFT code, r²SCAN single point with band energies (10 atoms, 196 k-points, bands at 4 k-points): 9 s on 4 vCPUs (AMD EPYC).", "Our DFT code, r²SCAN DFPT Γ-point phonons, permittivity and Born charges with their ground state (10 atoms, 6×6×6 k-mesh, further k-points of its own for the field's response): 31 s on 16 vCPUs (AMD EPYC).", "pydefect, finite-size charge corrections, 18 runs: 2 to 4 s each on 4 vCPUs (AMD EPYC), summing to 40 s.", "Its runs, timed or not, include those on the perfect crystal, and the semilocal search for the defect's structures."]}}